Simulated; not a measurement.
{"title": "A matched pair for the selective deposition of HfO₂: HfCl₄, with BuPO₃H₂ as the inhibitor, on TiN(100) and on SiO₂", "precursor": "HfCl₄ [hafnium tetrachloride]", "inhibitor": "BuPO₃H₂ [butylphosphonic acid]", "co-reactant": "H₂O [water]", "series": ["Selective deposition: HfCl₄ [hafnium tetrachloride], after BuPO₃H₂ [butylphosphonic acid], on two surfaces. The first is each member in turn, and the second is amorphous SiO₂ with 4.1 OH per nm²", "Selective deposition: each precursor, after BuPO₃H₂ [butylphosphonic acid], on two surfaces. The first is bare TiN(100), and the second is amorphous SiO₂ with 4.1 OH per nm²", "Selective deposition: HfCl₄ [hafnium tetrachloride], after each inhibitor, on two surfaces. The first is bare TiN(100), and the second is amorphous SiO₂ with 4.1 OH per nm²"], "method": "Plane-wave PAW DFT, on periodic slabs. Learned potentials quenched any glass and proposed the poses and paths, and r²SCAN+rVV10 refined the lowest, so it gives the structures, bond lengths and charges. The other functionals' energies are single points on those structures, with hybrids only where the slab has a gap. A lower pose or path may exist, and only a few sorts of first reaction were searched. On a layer those were up to three sorts at what is left of the surface, and one attack on the inhibitor.", "known_errors": "Such calculations failed our test of whether they predict a measured selectivity. A kinetic rule, which we fixed beforehand, turned their energies into a call of growth on one surface, on the other, or with no selectivity. It was right for 22 of 50 published cases (44%), where always saying “no selectivity” is right for 25. Of the 25 selective cases it got 6 and had 3 backwards, and it called 9 of the other 25 selective. Where all the functionals agreed it was right for 19 of 38. On 24 further cases it got 11, as does that same guess. This tests the slabs, the energies and that rule together, and says nothing of any one energy's accuracy. The simpler comparisons of rates that are given here weren't tested themselves, and neither they nor the methods' agreement should be read as a forecast of whether or where a film grows. Each surface is one small, ideal patch, which is taken to stay as it is. A rate is that of the most reactive site that was found, however scarce, so a face with few such sites can seem as reactive as one with many. Steps, grain boundaries, dirt, later reactions, the precursor's decomposition in the gas and the growth of nuclei are left out, so a ratio of first steps' rates isn't a film's selectivity. This method's transition states missed our check against measurements: r²SCAN+rVV10 put 18 of 19, mostly of small molecules on silicon and metals, lower against the gas than experiments do, and was off by 0.38 eV on average (76% of their mean size, or 3.7 decades in a rate at 250 °C), and rev-vdW-DF2 by 0.30 eV (59%). A second check judged r²SCAN+rVV10's mean errors by pass marks that we fixed beforehand. Its measurements are mostly of small molecules, and its desorptions mostly of weakly bound ones, near 200 K. The 55 free-energy barriers to desorption from metals were 22% off, mostly too high, which passes, but is no better than guessing one value for all (rev-vdW-DF2 was 30% off, mostly too low, and misses). Without Au and Ag r²SCAN+rVV10's error is 32%, which would miss. The 31 on bare oxides and graphite were 18% off, which passes (rev-vdW-DF2 was 29% off, and misses). The 20 prefactors of desorption were 1.5 decades off, mostly too high, which only just passes, but is no better than guessing one value for all. The 16 free-energy barriers to a first reaction on metals were 26% off, mostly too low, which misses (rev-vdW-DF2 was 26% off, mostly too low, and misses). The 14 free-energy barriers to a layer's decomposition on metals were 51% off, mostly too high, which misses, and is no better than guessing one value for all (rev-vdW-DF2 was 50% off, and misses). The worst was four times too high, in a perfect layer that left its fragments no free site, and 3 more layers gave no value. The 10 chances that a precursor reacts at a collision were 4.2 decades off, too high in 8, which misses, and is no better than guessing one value for all (rev-vdW-DF2 was 4.0 decades off, too high in 8, and misses). About half of those references are our estimates from the dose that saturates a face, whereas the calculation is for its best site. The 12 chances that H₂ or CH₄ reacts at a collision with a metal were 1.6 decades off, too high in 12, which passes (rev-vdW-DF2 was 1.0 decades off, too high in 10, and passes). The 43 full layers' densities were 27% off, which misses. On metals the outcome was right for 42 of 43 molecules that react on heating, and 18 of 27 that leave whole, which misses. Another 5 of its slowest cases hadn't ended. No rate was checked for a precursor of Mo, Ru or Hf, on a native oxide, or for any precursor on a layer. The SiO₂ slab isn't in its lowest form. The values here count from the slab as it was prepared, unless they say otherwise.", "definitions": "Energies are electronic ones, in eV, with no zero-point term. A binding energy, a top and a reaction energy count from the surface and the molecule apart, and are negative where they lie lower. A reaction's top is its highest saddle, or what stands in for one, and its products may lie higher still. Its barrier is that top above the whole molecule's bound state, as it's given. No barrier was searched between that state and the gas or a path's start, so the desorption barrier is taken as the binding's size. A reaction's values are those of the site where its path was followed, and its product may lie lower at another. A table of the fastest reaction's rates takes each method's own fastest at each temperature. But on a layer each reaction's way in from the gas was followed too, and gives the top where it's the harder step. A layer's loss counts from the intact layer, with any co-reactant apart. It's that of one of the better-held molecules, so a weaker one may go sooner, and the last ones later. A method that has no value for it is given r²SCAN+rVV10's in the fates. Those and the uptakes are a freshly dosed layer's, before any co-reactant. A star marks what is bound to the surface, and ·H a molecule or ligand that has taken up a hydrogen.", "rates": {"about": "Rates are by transition-state theory, from each named method's energies on r²SCAN+rVV10's structures, with a value for each temperature. The spread is the range of the methods' logarithms. rev-vdW-DF2 and optB88-vdW are close kin, so their agreement shows little. Gases are ideal, with their translation, rigid rotation, symmetry number and spin. Calculated vibrations are r²SCAN+rVV10's harmonic ones, of the whole molecule and of the surface's light atoms that it engages. A small imaginary one counts as real, and any under 50 cm⁻¹ is raised to that. Vibrations from the clean face are r²SCAN+rVV10's harmonic ones for the same sort of state without the inhibitor, so they leave out any entropy that crowding takes. Estimated vibrations come from a rule of ours, which turns a gas's rigid motions into soft vibrations and is fitted to calculated ones, so their prefactors are only typical ones. On 919 calculated states, most of them outside that fit, it misses the free energy's thermal part by 12% on average (about 13-fold in a rate at 280 °C), and by far more with bulky ligands, so it's shifted to match a like calculated state where there is one. Every site is taken to cover 0.2 nm², to match the calculated one, to ignore its neighbours and to trap each molecule that strikes it while it's empty. Desorption follows from that by detailed balance. “At once” marks a constant over kT/h, about 10¹³ s⁻¹, where this theory fails and no spread is given. A reaction's rate is how fast an unreacted site is converted for good, if that were its only reaction. A product can fall back until its by-product leaves, or until a further step uses it up, which is assumed to take a second. Only the time that a site spends unreacted is counted, so a rate can exceed that step's. A reaction with no barrier, whose product lies below the bound molecule, is taken straight from the gas, with no wait as that molecule, so its rate is an upper limit. A layer's group that leaves as a molecule counts as lost only once it's in the gas. An H atom that splits off an arriving molecule on a metal is assumed not to return. The rate includes the wait for a molecule, so it can't exceed the collisions, and methods that all reach that limit may still differ on the barrier. Tunnelling, other conformers and a weakly bound molecule's free gliding are left out, so the spread isn't the whole error. These are single steps on an ideal face, and not rates of growth.", "celsius": [150, 250, 350], "pressures_Pa": {"precursor": 10, "inhibitor": 100, "co-reactant": 100}}, "surfaces": {"TiN(100)": {"is": "bare TiN(100)", "work_function_eV": {"r²SCAN+rVV10": 2.79}}, "SiO₂": {"is": "amorphous SiO₂ with 4.1 OH per nm²", "note": "This is one patch of 1.5 nm² of one glass, whose sites differ from each other and from other patches'. It has strained small rings, and hollows about 5 Å deep.", "slab's_band_edges_from_the_vacuum_eV": {"r²SCAN+rVV10": {"highest_filled": -8.15, "lowest_empty": -1.93}, "HSE06-D3(BJ)": {"highest_filled": -9.09, "lowest_empty": -1.75}}}}, "precursor_on_the_clean_surfaces": {"TiN(100)": {"whole_molecule": {"held_by": "1 bond between its Hf and the face's N and 4 bonds between its Cl and the face's Ti", "shortest_distances_Å": {"its Hf to the face's N": 2.02, "its Cl to the face's Ti": 2.61}, "its_most_stretched_bond": "Hf–Cl, by 7%", "bader_charge_of_the_bound_molecule_e": -0.6, "binding_energy_eV": {"r²SCAN+rVV10": -3.68, "rev-vdW-DF2": -3.2, "optB88-vdW": -3.35, "spread": "0.48 eV (13%)"}, "vibrations": "calculated", "desorption": {"log10_prefactor_per_second_at_250_C": 18.3, "log10_rate_constant_per_second": {"r²SCAN+rVV10": [-24.1, -16.0, -10.5], "rev-vdW-DF2": [-18.4, -11.3, -6.6], "optB88-vdW": [-20.2, -12.8, -7.8], "spread": [5.7, 4.7, 3.9]}}}, "fastest_reaction_by_r²SCAN+rVV10_at_250_C": {"equation": "HfCl₄ → HfCl₃* + Cl*", "doubts": ["Some of these results are doubtful; see the notes after them."], "sort": "scission of its Hf–Cl bond", "lengths_at_its_top_Å": {"Hf–Cl, parting": 3.93}, "bader_charge_of_the_gas's_atoms_at_its_end_e": -0.65, "reaction_energy_eV": {"r²SCAN+rVV10": -2.14, "rev-vdW-DF2": -1.76, "optB88-vdW": -1.93, "spread": "0.38 eV (18%)"}, "vibrations": "calculated", "log10_prefactor_per_second_at_250_C": 13.5, "notes_on_the_results": {"doubts": ["By r²SCAN+rVV10 at 250 °C its product mostly falls back, so its rate rests on the assumed further step, and would be higher if that is quicker."]}}}, "SiO₂": {"whole_molecule": {"held_by": "2 bonds between its Hf and the face's O and 2 hydrogen bonds between its Cl and the face's H", "shortest_distances_Å": {"its Hf to the face's O": 2.32, "its Cl to the face's H": 2.36}, "its_most_stretched_bond": "Hf–Cl, by 6%", "bader_charge_of_the_bound_molecule_e": -0.04, "binding_energy_eV": {"r²SCAN+rVV10": -1.32, "rev-vdW-DF2": -1.03, "optB88-vdW": -1.28, "HSE06-D3(BJ)": -1.36, "ωB97M-V": -1.44, "spread": "0.41 eV (31%)"}, "vibrations": "calculated", "desorption": {"log10_prefactor_per_second_at_250_C": 17.4, "log10_rate_constant_per_second": {"r²SCAN+rVV10": [3.0, 5.7, 7.6], "rev-vdW-DF2": [6.4, 8.5, 9.9], "optB88-vdW": [3.5, 6.2, 8.0], "HSE06-D3(BJ)": [2.5, 5.4, 7.3], "ωB97M-V": [1.6, 4.6, 6.7], "spread": [4.8, 3.9, 3.2]}}}, "fastest_reaction_by_r²SCAN+rVV10_at_250_C": {"equation": "O–H* + HfCl₄ → O–HfCl₃* + HCl", "sort": "exchange of its Cl with the face's O–H", "lengths_at_its_top_Å": {"O–H, parting": 1.39, "H–Cl, forming": 1.43, "Hf–O, forming": 2.1}, "reaction_energy_with_the_by_product_in_the_gas_eV": {"r²SCAN+rVV10": -0.56, "rev-vdW-DF2": -0.43, "optB88-vdW": -0.59, "HSE06-D3(BJ)": -0.66, "ωB97M-V": -0.67, "spread": "0.24 eV (43%)"}, "desorption_barrier_of_the_by_product_eV": {"r²SCAN+rVV10": 0.5, "rev-vdW-DF2": 0.4, "optB88-vdW": 0.49, "HSE06-D3(BJ)": 0.43, "ωB97M-V": 0.49, "spread": "0.10 eV (20%)"}, "vibrations": "calculated", "log10_prefactor_per_second_at_250_C": 12.5}}}, "inhibitor_on_the_clean_surfaces": {"TiN(100)": {"whole_molecule": {"held_by": "1 bond between its P and the face's N and 3 bonds between its O and the face's Ti", "shortest_distances_Å": {"its P to the face's N": 1.66, "its O to the face's Ti": 2.11}, "its_most_stretched_bond": "P–O, by 15%", "bader_charge_of_the_bound_molecule_e": -0.02, "binding_energy_eV": {"r²SCAN+rVV10": -1.8, "rev-vdW-DF2": -1.46, "optB88-vdW": -1.58, "spread": "0.34 eV (19%)"}, "vibrations": "calculated", "desorption": {"log10_prefactor_per_second_at_250_C": 20.9, "log10_rate_constant_per_second": {"r²SCAN+rVV10": [0.8, 4.7, 7.3], "rev-vdW-DF2": [4.8, 7.9, 10.0], "optB88-vdW": [3.4, 6.7, 9.0], "spread": [4.0, 3.2, 2.7]}}}, "fastest_reaction_by_r²SCAN+rVV10_at_250_C": {"equation": "BuPO₃H₂ → O₂P(OH)Bu* + H*, by O–H scission, with the H going to the face's N", "doubts": ["Some of these results are doubtful; see the notes after them."], "sort": "scission of its O–H bond at the face's N", "bader_charge_of_the_gas's_atoms_at_its_end_e": -0.43, "reaction_energy_eV": {"r²SCAN+rVV10": -2.67, "rev-vdW-DF2": -2.26, "optB88-vdW": -2.5, "spread": "0.41 eV (15%)"}, "vibrations": "calculated", "notes_on_the_results": {"doubts": ["No barrier was found on the path to its product, so its rate is an upper limit."]}}, "notes_on_the_results": {"doubts": ["The bound molecule's P has become five-fold, by a covalent bond to the face's N. The binding includes that addition, and no barrier to it was searched for."]}}, "SiO₂": {"whole_molecule": {"held_by": "2 hydrogen bonds between its O and the face's H and 2 hydrogen bonds between its H and the face's O", "shortest_distances_Å": {"its O to the face's H": 1.61, "its H to the face's O": 1.77}, "bader_charge_of_the_bound_molecule_e": 0.02, "binding_energy_eV": {"r²SCAN+rVV10": -1.62, "rev-vdW-DF2": -1.52, "optB88-vdW": -1.73, "HSE06-D3(BJ)": -1.7, "ωB97M-V": -1.57, "spread": "0.21 eV (13%)"}, "vibrations": "calculated", "desorption": {"log10_prefactor_per_second_at_250_C": 20.7, "log10_rate_constant_per_second": {"r²SCAN+rVV10": [2.3, 5.8, 8.2], "rev-vdW-DF2": [3.5, 6.8, 9.0], "optB88-vdW": [1.0, 4.8, 7.3], "HSE06-D3(BJ)": [1.3, 5.0, 7.5], "ωB97M-V": [2.9, 6.3, 8.6], "spread": [2.5, 2.0, 1.7]}}}, "fastest_reaction_by_r²SCAN+rVV10_at_250_C": {"equation": "OH* + BuPO₃H₂ → O₂P(OH)Bu* + H₂O", "sort": "condensation of its O–H with the face's O–H group", "lengths_at_its_top_Å": {"O–H, parting": 1.57, "Si–O, parting": 2.0, "H–O, forming": 1.0, "Si–O, forming": 1.71}, "reaction_energy_with_the_by_product_in_the_gas_eV": {"r²SCAN+rVV10": -0.85, "rev-vdW-DF2": -0.8, "optB88-vdW": -0.96, "HSE06-D3(BJ)": -0.97, "ωB97M-V": -0.88, "spread": "0.17 eV (20%)"}, "the_same_with_the_product_settled_to_a_lower_form_which_the_rates_do_not_use_eV": {"r²SCAN+rVV10": -1.06, "rev-vdW-DF2": -1.01, "optB88-vdW": -1.19, "HSE06-D3(BJ)": -1.18, "ωB97M-V": -1.04, "spread": "0.18 eV (17%)"}, "desorption_barrier_of_the_by_product_eV": {"r²SCAN+rVV10": 0.46, "rev-vdW-DF2": 0.36, "optB88-vdW": 0.41, "HSE06-D3(BJ)": 0.38, "ωB97M-V": 0.41, "spread": "0.10 eV (22%)"}, "vibrations": "calculated", "log10_prefactor_per_second_at_250_C": 12.1}, "other_reactions": [{"equation": "BuPO₃H₂ → O₂P(OH)Bu* + H*, by O–H scission, opening one of the face's Si–O bonds", "doubts": ["Some of these results are doubtful; see the notes after them."], "r²SCAN+rVV10": {"reaction_energy_eV": -1.45}, "notes_on_the_results": {"doubts": ["At 250 °C its product mostly falls back.", "Its top has no imaginary vibration among the atoms that were moved, so it's very flat, or needs more of the face to move.", "Its reaction energy is that of a lower form of the product, to which no way was calculated."]}}]}}, "inhibitor_layers": {"TiN(100)": {"form": "a layer of PC₄H₁₀O₃ from BuPO₃H₂, held by O–Ti bonds (BuPO₃H₂ → PC₄H₁₀O₃* + ½ H₂)", "doubts": ["Some of these results are doubtful; see the notes after them."], "molecules_in_the_cell": 10, "molecules_per_nm2": 5.6, "height_Å": 8.7, "bonds_to_the_face": {"O–Ti": {"for_each_molecule": 2.0, "mean_Å": 2.04}}, "share_of_the_face_hidden_from_above": 1.0, "widest_opening_from_above_Å": 0.0, "widest_opening_with_one_missing_Å": 1.9, "energy_of_adding_the_first_eV": {"r²SCAN+rVV10": -3.25, "rev-vdW-DF2": -2.82, "optB88-vdW": -3.09, "spread": "0.43 eV (13%)"}, "loss_by_heat": {"equation": "2 PC₄H₁₀O₃* → PC₄H₁₀O₂* + PC₄H₉O₃* + HO*", "doubts": ["An acid's layer on a metal may also decompose by C–H scission, which wasn't searched, and so may go far sooner than this.", "Some of these results are doubtful; see the notes after them."], "reaction_energy_eV": {"r²SCAN+rVV10": 2.65, "rev-vdW-DF2": 2.56, "optB88-vdW": 2.51, "spread": "0.14 eV (5%)"}, "vibrations": "calculated and estimated", "notes_on_the_results": {"doubts": ["By r²SCAN+rVV10 at 250 °C its product mostly falls back, so its rate of crossing is an upper limit on its decomposing by this path.", "In 2 PC₄H₁₀O₃* → PC₄H₁₀O₂* + PC₄H₉O₃* + HO* nothing was followed to the gas. Its products lie where the path ended, which may be far above their lowest places. So the molecule may decompose nearly as fast as it crosses that top."]}}, "loss_by_H₂O": {"equation": "C₄H₁₀O₃P* + H₂O → BuPO₃H₂ + OH*", "doubts": ["Some of these results are doubtful; see the notes after them."], "vibrations": "calculated", "notes_on_the_results": {"doubts": ["A stretch of its way has no located saddle, and a higher one may lie there.", "This is of H₂O's binding. The program warned of the electronic state or energy of the bound molecule (density in vacuum)."]}}, "notes_on_the_results": {"doubts": ["The program warned of the cell with 6 molecules (density in vacuum).", "The program warned of the cell with 7 molecules (density in vacuum).", "The program warned of the cell with 8 molecules (density in vacuum).", "The program warned of the cell with 9 molecules (density in vacuum).", "The program warned of the cell with 10 molecules (density in vacuum).", "The program warned of the cell with 11 molecules (density in vacuum).", "The program warned of the layer with a hole (density in vacuum)."]}}, "SiO₂": {"form": "a layer of PC₄H₁₀O₃ from BuPO₃H₂, held by O–Si bonds, in place of some of the face's OH (BuPO₃H₂ + OH* → PC₄H₁₀O₃* + H₂O)", "molecules_in_the_cell": 5, "molecules_per_nm2": 3.4, "height_Å": 6.0, "bonds_to_the_face": {"O–Si": {"for_each_molecule": 1.0, "mean_Å": 1.62}}, "hydrogen_bonds": {"the face's O–H to its O": {"for_each_molecule": 0.2, "mean_Å": 1.59}, "its O–H to the face's O": {"for_each_molecule": 0.2, "mean_Å": 1.89}}, "share_of_the_face_hidden_from_above": 0.88, "widest_opening_from_above_Å": 2.2, "widest_opening_with_one_missing_Å": 2.9, "face's_protons_left_in_the_cell": {"O–H": 1}, "energy_of_adding_the_first_eV": {"r²SCAN+rVV10": -1.03, "rev-vdW-DF2": -1.0, "optB88-vdW": -1.17, "HSE06-D3(BJ)": -1.16, "ωB97M-V": -1.01, "spread": "0.17 eV (17%)"}, "loss_by_heat": {"equation": "C₄H₁₀O₃P* + H* → BuPO₃H₂", "doubts": ["Some of these results are doubtful; see the notes after them."], "note": "In r²SCAN+rVV10 its top is crossed far faster than this, and the rate is set by the escape of what leaves.", "reaction_energy_with_the_by_product_in_the_gas_eV": {"r²SCAN+rVV10": 3.76, "rev-vdW-DF2": 3.46, "optB88-vdW": 3.73, "HSE06-D3(BJ)": 3.72, "ωB97M-V": 3.72, "spread": "0.30 eV (8%)"}, "vibrations": "calculated", "notes_on_the_results": {"doubts": ["The layer is crowded, in that its weakest molecule gains 0.4 eV less than a lone one in r²SCAN+rVV10. Any one molecule's loss can relieve that, so a fast loss may only thin the layer.", "At the end of the path of C₄H₁₀O₃P* + H* → BuPO₃H₂, what should leave has given a proton away, and is still bonded to the face's Si. So that state isn't the equation's products, and no energy is given for those on the surface."]}}, "loss_by_H₂O": {"equation": "C₄H₁₀O₃P* + H₂O → BuPO₃H₂ + OH*", "doubts": ["Some of these results are doubtful; see the notes after them."], "vibrations": "calculated", "notes_on_the_results": {"doubts": ["One of its bonds parts where no saddle was located, so its saddle is that of another stage.", "The layer is crowded, in that its weakest molecule gains 0.4 eV less than a lone one in r²SCAN+rVV10. Any one molecule's loss can relieve that, so a fast loss may only thin the layer."]}}}}, "precursor_on_a_full_layer": {"TiN(100)": {"cell": "1.78 nm², with 340 atoms in the slab and its layer, 2×2 k-points and a cutoff of 540 eV", "whole_molecule": {"held_by": "no bond or hydrogen bond, going by distances", "shortest_distances_Å": {"its Hf to an inhibitor's H": 3.08}, "height_of_its_Hf_above_the_undisturbed_layer's_highest_heavy_atom_Å": 3.4, "bader_charge_of_the_bound_molecule_e": 0.0, "binding_energy_eV": {"r²SCAN+rVV10": -0.32, "rev-vdW-DF2": -0.28, "optB88-vdW": -0.43, "spread": "0.15 eV (47%)"}, "vibrations": "estimated", "desorption": {"log10_rate_constant_per_second": {"r²SCAN+rVV10": ["at once", "at once", "at once"], "rev-vdW-DF2": ["at once", "at once", "at once"], "optB88-vdW": [12.6, "at once", "at once"]}}}}, "SiO₂": {"doubts": ["Some of these results are doubtful; see the notes after them."], "whole_molecule": {"held_by": "bonding of its Hf to an inhibitor's O and hydrogen bonding of its Cl to an inhibitor's H", "shortest_distances_Å": {"its Cl to an inhibitor's H": 2.11, "its Hf to an inhibitor's O": 2.06}, "height_of_its_Hf_above_the_undisturbed_layer's_highest_heavy_atom_Å": -3.4, "bader_charge_of_the_bound_molecule_e": -0.12, "binding_energy_eV": {"r²SCAN+rVV10": -2.01, "rev-vdW-DF2": -1.62, "optB88-vdW": -1.96, "HSE06-D3(BJ)": -2.02, "ωB97M-V": -2.24, "spread": "0.62 eV (31%)"}, "vibrations": "estimated", "desorption": {"log10_prefactor_per_second_at_250_C": 17.2, "log10_rate_constant_per_second": {"r²SCAN+rVV10": [-6.1, -1.7, 1.4], "rev-vdW-DF2": [-1.5, 2.1, 4.5], "optB88-vdW": [-5.5, -1.2, 1.8], "HSE06-D3(BJ)": [-6.2, -1.7, 1.3], "ωB97M-V": [-8.8, -3.8, -0.5], "spread": [7.3, 5.9, 5.0]}}}, "other_reactions": [{"equation": "O–H* + HfCl₄ → O–HfCl₃* + HCl", "doubts": ["Some of these results are doubtful; see the notes after them."], "r²SCAN+rVV10": {"reaction_energy_with_the_by_product_in_the_gas_eV": -0.07}, "notes_on_the_results": {"doubts": ["Its saddle wasn't followed down to the reactants and the products.", "In DFT its products didn't keep the equation's bonds while they lay together on the surface, so only their energy apart is given.", "Other bonds changed too, or an inhibitor was pushed up, and the energies include that."]}}], "notes_on_the_results": {"doubts": ["A proton of the surface has already moved in the bound state, from which no path was searched, so a barrier from it is an upper limit, and a rate that waits on it a lower one.", "Other bonds changed too, or an inhibitor was pushed up, and the energies include that."]}}}, "precursor_on_a_layer_with_one_molecule_missing": {"TiN(100)": {"cell": "1.78 nm², with 322 atoms in the slab and its layer, 2×2 k-points and a cutoff of 540 eV", "not_searched": ["The products of scission of its Hf–Cl bond didn't keep their bonds as DFT relaxed them."], "whole_molecule": {"held_by": "no bond or hydrogen bond, going by distances", "shortest_distances_Å": {"its Hf to an inhibitor's H": 2.99}, "height_of_its_Hf_above_the_undisturbed_layer's_highest_heavy_atom_Å": 1.3, "bader_charge_of_the_bound_molecule_e": 0.01, "binding_energy_eV": {"r²SCAN+rVV10": -0.49, "rev-vdW-DF2": -0.38, "optB88-vdW": -0.62, "spread": "0.24 eV (49%)"}, "vibrations": "estimated", "desorption": {"log10_prefactor_per_second_at_250_C": 16.5, "log10_rate_constant_per_second": {"r²SCAN+rVV10": [12.0, 12.9, "at once"], "rev-vdW-DF2": ["at once", "at once", "at once"], "optB88-vdW": [10.4, 11.6, 12.3]}}}, "fastest_reaction_by_r²SCAN+rVV10_at_250_C": {"equation": "[C₄H₉O₃P]H* + HfCl₄ → [C₄H₉O₃P]HfCl₃* + HCl, where the inhibitor's group is in square brackets", "doubts": ["Some of these results are doubtful; see the notes after them."], "sort": "an attack at the inhibitor's own O–H", "lengths_at_its_top_Å": {"O–H, parting": 1.53, "H–Cl, forming": 1.39, "Hf–O, forming": 2.06}, "reaction_energy_with_the_by_product_in_the_gas_eV": {"r²SCAN+rVV10": 0.77, "rev-vdW-DF2": 0.99, "optB88-vdW": 0.69, "spread": "0.30 eV (39%)"}, "desorption_barrier_of_the_by_product_eV": "The products lie under 0.1 eV higher apart than where the path ended, which may be a strained state.", "vibrations": "estimated", "log10_prefactor_per_second_at_250_C": 11.6, "notes_on_the_results": {"doubts": ["Its saddle wasn't followed down to the reactants and the products."]}}}, "SiO₂": {"whole_molecule": {"held_by": "bonding of its Hf to an inhibitor's O, hydrogen bonding of its Cl to an inhibitor's H and hydrogen bonding of its Cl to the face's H", "shortest_distances_Å": {"its Cl to an inhibitor's H": 2.13, "its Hf to an inhibitor's O": 2.1}, "height_of_its_Hf_above_the_undisturbed_layer's_highest_heavy_atom_Å": -3.0, "bader_charge_of_the_bound_molecule_e": -0.1, "binding_energy_eV": {"r²SCAN+rVV10": -2.31, "rev-vdW-DF2": -1.99, "optB88-vdW": -2.47, "HSE06-D3(BJ)": -2.4, "ωB97M-V": -2.63, "spread": "0.64 eV (28%)"}, "vibrations": "estimated", "desorption": {"log10_prefactor_per_second_at_250_C": 18.0, "log10_rate_constant_per_second": {"r²SCAN+rVV10": [-9.6, -4.3, -0.8], "rev-vdW-DF2": [-5.8, -1.3, 1.8], "optB88-vdW": [-11.6, -5.9, -2.1], "HSE06-D3(BJ)": [-10.7, -5.2, -1.5], "ωB97M-V": [-13.4, -7.4, -3.3], "spread": [7.6, 6.1, 5.1]}}}, "other_reactions": [{"equation": "O–H* + HfCl₄ → O–HfCl₃* + HCl", "r²SCAN+rVV10": {"reaction_energy_with_the_by_product_in_the_gas_eV": -0.95}}]}}, "comparison": {"about": "These are calculated steps on ideal slabs, and no forecast of whether or where a film grows, even where the methods agree. A rule that we built on such steps called 22 of 50 published cases of selective deposition rightly (44%), where always saying “no selectivity” gets 25. What follows comes from the same states as the rates above. The precursor's uptake is how often an empty site gains it for at least a second. Where the bound molecule stays that long, every collision is assumed to count, less any that a calculated saddle before that state turns back. Otherwise it's the collisions times the chance of its likeliest reaction that leaves its central atom there. It has a range where a product can fall back or carry that atom off, or where the whole molecule, if it ignored its neighbours, would fill most sites but leaves within a second, as the further step that uses that state up takes a second or no time. Where r²SCAN+rVV10 has a by-product leave within that second, its calculated exit is the further step, and gives no range. By our own criterion the inhibitor stays where a lone molecule takes the layer's form within 100 s at 100 Pa, and then can't return to the gas within a second. A form that loses an H to a metal, or an acidic one to a bare metallic nitride's N or a metal's adsorbed O (whose hop to the metal is assumed), stays instead unless it's over 0.2 eV uphill in free energy, with that H adsorbed or gone as H₂ at 0.1 Pa, and always where we lack the H's energy. The layer is then taken to be complete, unless heat removes one of its molecules, or takes one over the top of a scission on a metal (other than a β hydrogen's), within a second, which may only thin it, and the precursor then has no rate. Nor has it where a form that wouldn't last crosses such a top, or loses one of two fragments other than H, sooner than it returns to the gas. Otherwise, where no form stays the surface is taken to be clean, though a few molecules may still break there, and where only another form does, whose layer wasn't calculated, the precursor has no rate. A layer is full by our own cut-off on what a further molecule gains, and a missing molecule's site is as it was before the inhibitor came. Further bonds, cross-links and reactions of a molecule's leftover ligands are left out, and only a few sorts of loss were searched. A form that has given off a by-product is assumed not to return, though on a hydroxylated oxide it might, by taking a neighbouring OH's proton.", "the_inhibitor's_fate": {"TiN(100)": {"note": "These leave out a possible way of decomposing, which wasn't searched.", "r²SCAN+rVV10": ["stays", "stays", "stays"], "rev-vdW-DF2": ["stays", "stays", "stays"], "optB88-vdW": ["stays", "stays", "stays"]}, "SiO₂": {"r²SCAN+rVV10": ["stays", "stays", "stays"], "rev-vdW-DF2": ["stays", "stays", "stays"], "optB88-vdW": ["stays", "stays", "stays"], "HSE06-D3(BJ)": ["stays", "stays", "stays"], "ωB97M-V": ["stays", "stays", "stays"]}}, "log10_of_the_precursor's_uptake_on_TiN(100)_over_that_on_SiO₂": {"without the inhibitor": {"r²SCAN+rVV10": [0.0, 0.0, 0.0], "rev-vdW-DF2": [0.1, 0.4, 1.0], "optB88-vdW": [0.0, 0.0, 0.1], "spread": [0.1, 0.4, 1.0]}}, "at_250_C": {"the inhibitor": "By r²SCAN+rVV10, on TiN(100) the inhibitor stays, and on SiO₂ it stays. On TiN(100) the layer may decompose far sooner than calculated, by a scission that wasn't searched.", "without the inhibitor": "By r²SCAN+rVV10, on TiN(100) the precursor binds by 3.7 eV and stays, and is assumed to be taken up at every collision, which is an upper limit, as any barrier on its way in is left out. On SiO₂ the precursor is taken up by reacting (O–H* + HfCl₄ → O–HfCl₃* + HCl), at about 10^4 s⁻¹. Its calculated uptake is within tenfold on the two by all 3 methods. It's over 1 s⁻¹ on both by all 3 methods."}}, "run_times": {"about": "Measured hours of all the calculations that this pair draws on, most of which other records share. A card is a GPU.", "programs": ["dft", "dft", "PET-MAD-S 1.6.0", "dft-python", "simple-dftd3 1.7"], "r²SCAN+rVV10": {"core_hours": 2219.33}, "rev-vdW-DF2": {"core_hours": 225.56}, "optB88-vdW": {"core_hours": 204.35}, "HSE06-D3(BJ)": {"core_hours": 2.61, "card_hours": 0.23}, "ωB97M-V": {"core_hours": 3.66, "card_hours": 0.49}, "searches, and other runs": {"core_hours": 1462.24, "card_hours": 0.26}}}